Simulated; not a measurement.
{"formula": "Ca2YRh4Sb3", "space_group": "P-4m2", "property": "Mössbauer parameters", "of": {"nucleus": "121Sb"}, "method": {"name": "r²SCAN", "program": "dft", "known_error": "In our tests its isomer shifts missed 16 measured ones by 0.5 mm/s on average, and its quadrupole couplings missed 83 measured ones of various elements, three of them Sb's, by 10% in the median."}, "notes": ["The parameters are for atoms at rest. Velocities are for the γ ray of 37.13 keV. The coupling is eQVzz, for the ground level's tabulated quadrupole moment Q of −543 mb (Stone, IAEA, INDC(NDS)-0833, 2021). A site's number counts its element's sites in the structure's order.", "The isomer shift is against InSb, from the density at the nucleus by a straight line that is fitted to the measured shifts of 16 sites. In our tests that line put InSb itself at +0.47 mm/s, and not at zero. How well it ranks similar crystals hasn't been tested.", "Spin–orbit coupling is left out, which can move the gradients at and beside Sb. In our tests it moved some heavy elements' by next to nothing, and Bi's in Bi₂Se₃ by over half."], "structure": {"cell": {"a": 4.368, "c": 11.351}, "sites": [["Ca", "2g", 0, 0.5, 0.2685], ["Y", "1a", 0, 0, 0], ["Rh", "1c", 0.5, 0.5, 0.5], ["Rh", "1d", 0, 0, 0.5], ["Rh", "2g", 0, 0.5, 0.8533], ["Sb", "1b", 0.5, 0.5, 0], ["Sb", "2g", 0, 0.5, 0.6294]], "relaxed_in": "r²SCAN", "starting_structure": "a calculated one from the Alexandria database"}, "values": {"sites": {"Sb1": {"isomer_shift_mm_per_s": 2.16, "quadrupole_coupling_mm_per_s": -6.16, "Vzz_1e21_V_per_m2": 14.1, "asymmetry": 0, "Vzz_axis": "along c"}, "Sb2": {"isomer_shift_mm_per_s": 2.12, "quadrupole_coupling_mm_per_s": 4.59, "Vzz_1e21_V_per_m2": -10.5, "asymmetry": 0.44, "Vzz_axis": "along c (towards a neighbouring Rh)"}}, "mean_isomer_shift_mm_per_s": 2.13}, "ground_state": {"method": "r²SCAN", "program": "dft", "energy_above_hull_meV_per_atom": 66, "magnetic_order": "none"}, "notes_on_the_results": {"notes": ["By Löwdin's projections, Sb1's valence shell holds 1.47 s and 3.67 p electrons, of which the p orbital along the axis of Vzz holds 1.19 electrons, and the two across it 1.24 each on average; Sb2's valence shell holds 1.51 s and 3.52 p electrons, of which the p orbital along the axis of Vzz holds 1.19 electrons, and the two across it 1.17 each on average. These counts move charge from anions to cations, so they compare only between sites with like neighbours, and to about 0.03 electron. In our tests an imbalance of under 0.2 electron followed the gradient poorly. In a few test crystals an s electron was worth about −19 mm/s of shift, and a p electron +1."]}, "run_times": {"this_property": ["r²SCAN single point with electric field gradients (10 atoms, 1,690 k-points): 43 s on 16 vCPUs (Intel Xeon).", "r²SCAN single point with electric field gradients (10 atoms, 864 k-points): 1.7 min on 4 vCPUs (Intel Xeon).", "r²SCAN single point (10 atoms, 384 k-points): 63 s on 4 vCPUs (Intel Xeon).", "Together these used 22 vCPU-minutes."]}}